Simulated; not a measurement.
{"formula": "Na2HfSi2O7", "space_group": "P-1", "property": "refractive index and optical absorption", "method": {"name": "r²SCAN by independent particles, moved to HSE06's gap, without excitons, local fields, phonons or spin–orbit coupling", "program": "dft", "known_error": "In our tests on 54 crystals with direct gaps over 1.2 eV, it missed the refractive index measured below the gap by 3% on average, while Abbe numbers were about a quarter too high, and absorption near the edge was often only half the measured."}, "notes": ["The onsets share the error of HSE06's gap. In our tests on 19 crystals other than halides to which it gave over 6 eV, HSE06 missed the measured gap, mostly an edge of absorption, by 0.65 eV on average, and was usually too narrow.", "The remaining notes are on the crystal's structure and ground state.", "The gap in r²SCAN is typically 20 to 30% too narrow, by our tests."], "structure": {"cell": {"a": 5.43, "b": 6.558, "c": 8.839, "alpha": 70.98, "beta": 87.72, "gamma": 86.04}, "sites": [["Na", "2i", 0.2399, 0.3875, 0.1057], ["Na", "2i", 0.2604, 0.1539, 0.5072], ["Hf", "2i", 0.2783, 0.7925, 0.2725], ["Si", "2i", 0.1867, 0.5606, 0.6643], ["Si", "2i", 0.2737, 0.8516, 0.8549], ["O", "2i", 0.0363, 0.0092, 0.7863], ["O", "2i", 0.0978, 0.5062, 0.326], ["O", "2i", 0.2196, 0.6139, 0.8348], ["O", "2i", 0.2167, 0.7804, 0.5138], ["O", "2i", 0.3218, 0.7849, 0.0438], ["O", "2i", 0.3879, 0.3713, 0.6627], ["O", "2i", 0.4738, 0.0701, 0.2463]], "relaxed_in": "r²SCAN", "starting_structure": "a calculated one from the Materials Cloud three-dimensional crystals database, as copied in the data set Massive Atomic Diversity"}, "values": {"refractive_index_at_long_wavelengths": 1.66, "electronic_permittivity": 2.75, "refractive_index_at_589_nm": 1.68, "refractive_index_at_589_nm_by_polarisation": {"at 25° from b": 1.66, "at 19° from c": 1.67, "at 31° from a": 1.69}, "birefringence_at_long_wavelengths": 0.03, "birefringence_at_589_nm": 0.032, "abbe_number": 59, "onset_of_direct_absorption_at_1_per_μm_eV": 7.24, "onset_above_band_gap_eV": 0.77, "onset_of_direct_absorption_at_10_per_μm_eV": 7.7, "direct_absorption_at_589_nm_per_μm": 0, "efficiency_of_an_ideal_solar_cell_0.5_μm_thick_by_direct_absorption_percent": 0.0}, "ground_state": {"method": "r²SCAN", "program": "dft", "energy_above_hull_meV_per_atom": 0, "magnetic_order": "none"}, "notes_on_the_results": {"notes": ["Every transition is moved up by 1.08 eV, which makes the least direct gap 6.48 eV, as in HSE06. That is also its band gap.", "The transition across r²SCAN's least direct gap, at Γ, is forbidden or nearly so: its Kane energy 2|p|²/m is under 0.01 eV. The first transition at that point whose mean Kane energy is 1 eV or more lies 0.78 eV higher.", "Direct absorption that is under 1 per μm, but can still matter in a thick piece, begins at the least direct gap of 6.48 eV.", "Some polarisation reaches 1 per μm at 7.13 eV, and at 7.45 eV all of them do, a spread of 0.32 eV. The first polarisation lies at 54° from c and the last at 28° from a, 87° apart.", "Up to 13 eV, the mean ε₂, smoothed, has peaks of 4.0 at 8.3 eV and 3.1 at 12.5 eV."]}, "run_times": {"this_property": ["HSE06 single point with band energies (24 atoms, 18 k-points, bands at 6 k-points): 28 s on 16 vCPUs (AMD EPYC).", "r²SCAN single point with independent-particle optics, 2 runs (24 atoms, 60 k-points): 13 s (1 k-point for the optics, 53 empty bands) and 4.0 min (77 empty bands) on 16 vCPUs (AMD EPYC).", "Together these used 75 vCPU-minutes."]}}